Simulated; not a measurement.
{"material": "amorphous SiO₂/largely crystalline HfO₂ with an oxide layer of 50% Lu and 50% Mo", "family": "dipole layers between amorphous silica and largely crystalline hafnia", "design": {"dopant": "Lu", "codopant": "Mo", "share": 50}, "added_cations_1e14_per_cm2": {"Lu": 3.63, "Mo": 3.63}, "method": "Learned potentials made this structure. NEP89 quenched the two films, and PET-MAD relaxed them, and then, with every mass set to 25 u, melted the middle of the stack at 5000 K, held it at 3200 K for 4.5 ps, cooled it to 1400 K in 9 ps and then to 100 K, and relaxed it. r²SCAN at 500 eV (PAW, Γ point, dipole correction) then relaxed it for up to 12 steps, towards 0.12 eV/Å. Atoms tagged 0 stayed where the potentials put them, and those tagged 2 moved as one body. The undoped stacks' and crystalline oxides' values were calculated beforehand in the DFT code, with the same PAW files. A threshold shift is the vacuum step of a blank, which is the same stack with a layer of HfO₂, less this stack's.", "check_against_measurements": "This method missed its check: for six elements, differences between mean shifts were 0.32 V off, where 0.25 was allowed and predicting no change gives 0.44. That supports a large change's direction, and not its size. The other quantities are unchecked. No measured shift was compared for Lu. No measured shift was compared for Mo.", "limits": "There is no silicon channel, gate metal or fixed charge, and the layer was put at the interface by hand. The potentials have no explicit long-range electrostatics. PET-MAD's energies favour large dipoles more than r²SCAN's do, so it probably exaggerates differences between layers. The slab's free faces can set its gap. The melt's height is fixed by an assumed volume for each oxide, which the added thickness mostly repeats.", "note": "This is one small glass. Its step scatters from glass to glass by 0.6 to 1.2 V, depending on the layer, so only the mean of many is a prediction. A state's shares are as the DFT code divides it among the atoms, and another division would give other shares.", "zero_of_the_shifts": "The blank only adds HfO₂ to HfO₂, which should shift nothing, yet its vacuum step lies 0.26 ± 0.05 V from that of the stack with no layer, for an unknown cause. So the zero of these shifts is unsure by about that much, and those from the blank were mostly more negative than the measured ones. This layer's mean shift is negative from the blank and positive from the stack with no layer, so the calculation doesn't show which way it moves a threshold.", "threshold_shift_of_all_cells_V": {"mean": -0.122, "standard_error": 0.081, "cells": 127, "mean_from_the_stack_with_no_layer": 0.147}, "r2SCAN": {"vacuum_step_hafnia_less_silica_eV": 0.269, "slab_gap_eV": 2.376, "highest_filled_state_shares": {"O": 0.95, "Si": 0.0, "Hf": 0.05, "Lu": 0.0, "Mo": 0.0}, "lowest_empty_state_shares": {"O": 0.41, "Si": 0.02, "Hf": 0.0, "Lu": 0.01, "Mo": 0.56}, "threshold_shift_V": -0.723, "largest_force_left_eV_per_angstrom": 0.086, "dopants": {"Lu": {"effective_coordination_number": 5.5, "oxygen_bond_angstrom": 2.228, "share_of_its_oxygens_on_Si": 0.45, "share_of_its_oxygens_on_Hf": 0.3}, "Mo": {"effective_coordination_number": 3.86, "oxygen_bond_angstrom": 1.764, "share_of_its_oxygens_on_Si": 0.25, "share_of_its_oxygens_on_Hf": 0.25}}, "Si_O_Si_bridges": 41, "oxygens_on_one_Si": 14, "O_O_bonds": 0}, "structure_from_the_learned_potentials": {"cell_angstrom": [10.5, 10.5, 30.0], "elements": "O O Si Si Si O O O Si O O Si O O Si O Si O Si Si O O O O O Si O Si O O O O Si O Si Si O O Si O O O O Si O O O O O O Si O O Si O O O O O O Si O Si O Si Si O O O Si Si O O O O O O O Hf O O Hf O Hf O Hf Hf O Hf O Hf Hf O O Hf O O O Hf O O O O O O Hf O O Hf O O Hf O O Hf O Hf O Hf O Hf Hf Hf O Hf O Hf O O O Hf O O O O O O O O O Hf O O Hf O O O Lu O Mo O O O O Mo O O O O O O O O Lu O Lu Lu Mo Mo O", "tags": "11100011100110011011101000011110000000100010011110101111001111101011100022111121112122111221121122212221122111211111211112212211121212112211111211111111111111111111111111", "positions_angstrom": [[4.439, 8.378, 9.937], [9.991, 1.197, 9.926], [1.027, 6.876, 10.758], [5.177, 0.056, 6.795], [10.236, 8.836, 7.181], [8.065, 0.122, 8.494], [1.284, 4.199, 13.75], [1.82, 2.022, 10.499], [7.255, 9.314, 11.602], [1.141, 4.42, 7.575], [4.697, 5.555, 5.614], [0.371, 4.628, 12.462], [6.649, 9.52, 13.108], [2.021, 5.082, 5.21], [1.091, 3.98, 6.008], [10.478, 1.199, 12.516], [3.714, 8.077, 11.395], [6.965, 6.523, 6.758], [9.252, 10.306, 9.553], [4.551, 4.053, 9.095], [2.103, 8.021, 11.08], [5.476, 10.496, 8.358], [8.101, 6.932, 9.133], [4.266, 1.364, 6.396], [8.49, 2.088, 6.765], [3.159, 6.142, 5.74], [2.283, 10.496, 5.424], [4.927, 9.921, 9.747], [3.044, 1.851, 16.637], [1.142, 1.533, 14.764], [3.23, 4.937, 9.392], [9.384, 10.019, 6.385], [2.674, 8.983, 5.938], [4.204, 9.258, 6.516], [2.622, 1.268, 6.408], [8.585, 3.684, 6.422], [8.774, 4.814, 7.602], [2.877, 6.382, 7.328], [2.848, 1.502, 9.365], [6.706, 0.15, 6.189], [2.934, 7.616, 5.056], [1.292, 8.655, 6.77], [3.648, 0.334, 10.106], [8.154, 0.487, 6.916], [1.854, 2.555, 5.83], [8.689, 9.752, 10.985], [3.939, 2.597, 8.848], [4.899, 8.698, 14.708], [5.445, 3.924, 10.446], [9.471, 7.399, 6.988], [4.997, 9.829, 13.549], [7.084, 4.106, 5.831], [7.386, 7.649, 11.6], [0.302, 1.952, 11.103], [6.555, 0.165, 16.119], [4.329, 6.783, 12.136], [10.009, 3.853, 5.575], [5.543, 4.683, 7.978], [4.052, 9.384, 12.299], [9.965, 7.215, 11.018], [8.451, 6.772, 10.697], [5.959, 4.828, 13.033], [10.122, 1.517, 14.084], [2.164, 1.002, 7.968], [7.414, 5.855, 16.432], [2.068, 5.464, 8.391], [1.065, 6.393, 9.223], [6.208, 10.105, 10.696], [4.568, 0.676, 14.244], [8.352, 6.4, 7.62], [6.032, 5.204, 6.504], [10.206, 9.215, 8.762], [9.37, 3.306, 23.299], [1.864, 10.166, 22.68], [1.926, 1.773, 21.156], [8.775, 5.48, 17.237], [7.667, 8.847, 21.416], [9.775, 1.728, 21.287], [3.306, 8.566, 23.129], [8.058, 7.091, 19.555], [4.785, 3.254, 20.202], [5.72, 4.461, 18.924], [9.948, 8.65, 24.944], [5.801, 3.754, 22.014], [1.894, 1.571, 24.605], [3.075, 1.53, 22.942], [8.639, 1.813, 19.44], [7.501, 3.44, 18.881], [4.663, 6.543, 16.927], [4.124, 3.348, 23.095], [8.681, 1.387, 23.094], [0.637, 0.038, 20.927], [2.922, 8.258, 21.179], [6.805, 4.722, 23.84], [5.987, 10.279, 21.836], [2.1, 3.298, 19.115], [9.761, 7.0, 23.058], [7.207, 7.713, 24.87], [5.932, 6.586, 23.918], [2.021, 9.367, 15.855], [9.875, 10.141, 22.804], [1.499, 3.522, 22.806], [1.975, 8.618, 24.759], [6.926, 2.096, 22.232], [2.189, 5.109, 21.042], [0.621, 6.892, 24.519], [1.718, 6.782, 22.82], [7.384, 0.353, 20.04], [6.297, 7.142, 20.822], [9.704, 4.942, 21.284], [1.887, 4.997, 24.828], [3.656, 8.934, 19.261], [2.182, 10.335, 19.601], [7.766, 5.669, 14.863], [8.852, 5.106, 19.356], [5.422, 6.452, 19.081], [8.714, 5.21, 23.06], [2.079, 7.24, 13.855], [8.626, 9.07, 19.662], [4.531, 6.074, 14.973], [1.348, 6.974, 20.698], [3.018, 5.143, 23.12], [0.506, 3.354, 24.5], [5.41, 8.932, 20.214], [8.377, 8.509, 23.465], [9.89, 1.389, 24.787], [0.842, 3.557, 20.788], [6.939, 4.973, 20.678], [4.398, 0.952, 21.16], [7.374, 10.303, 23.463], [1.988, 5.14, 18.182], [9.911, 5.18, 24.84], [9.989, 3.356, 19.252], [5.391, 8.358, 22.682], [4.92, 5.697, 22.08], [4.309, 0.348, 18.376], [3.936, 6.733, 24.18], [4.302, 10.49, 23.367], [9.302, 0.226, 14.78], [10.467, 8.548, 20.552], [3.41, 1.648, 19.569], [10.397, 7.251, 15.588], [8.531, 9.231, 17.443], [0.682, 10.239, 24.393], [4.195, 8.436, 17.386], [3.547, 3.487, 14.559], [3.916, 4.796, 17.85], [9.763, 4.87, 15.078], [1.264, 4.081, 16.442], [6.78, 4.112, 11.692], [6.586, 7.268, 16.343], [0.324, 5.847, 19.165], [8.667, 1.473, 17.315], [8.071, 5.198, 10.967], [2.226, 2.838, 15.474], [9.402, 2.86, 14.502], [9.904, 0.169, 19.287], [2.528, 7.075, 19.045], [6.215, 4.9, 16.973], [7.39, 2.6, 12.099], [10.425, 3.498, 11.378], [2.424, 6.494, 16.53], [1.475, 5.594, 11.681], [3.247, 5.448, 13.429], [9.665, 5.45, 13.06], [6.151, 7.02, 14.051], [4.232, 10.303, 16.237], [1.571, 7.71, 15.471], [8.259, 0.086, 16.349], [7.429, 6.748, 22.51]]}, "structure_after_r2SCAN": {"cell_angstrom": [10.5, 10.5, 30.0], "elements": "O O Si Si Si O O O Si O O Si O O Si O Si O Si Si O O O O O Si O Si O O O O Si O Si Si O O Si O O O O Si O O O O O O Si O O Si O O O O O O Si O Si O Si Si O O O Si Si O O O O O O O Hf O O Hf O Hf O Hf Hf O Hf O Hf Hf O O Hf O O O Hf O O O O O O Hf O O Hf O O Hf O O Hf O Hf O Hf O Hf Hf Hf O Hf O Hf O O O Hf O O O O O O O O O Hf O O Hf O O O Lu O Mo O O O O Mo O O O O O O O O Lu O Lu Lu Mo Mo O", "tags": "11100011100110011011101000011110000000100010011110101111001111101011100022111121112122111221121122212221122111211111211112212211121212112211111211111111111111111111111111", "positions_angstrom": [[4.467, 8.263, 9.916], [10.02, 1.172, 9.953], [1.082, 6.812, 10.82], [5.177, 0.056, 6.795], [10.236, 8.836, 7.181], [8.065, 0.122, 8.494], [1.476, 4.062, 13.756], [1.877, 1.934, 10.525], [7.307, 9.282, 11.599], [1.141, 4.42, 7.575], [4.697, 5.555, 5.614], [0.488, 4.508, 12.53], [6.812, 9.66, 13.081], [2.021, 5.082, 5.21], [1.091, 3.98, 6.008], [10.619, 0.996, 12.541], [3.811, 7.88, 11.403], [6.965, 6.523, 6.758], [9.262, 10.305, 9.552], [4.574, 4.022, 9.108], [2.178, 7.935, 11.156], [5.476, 10.496, 8.358], [8.135, 6.93, 9.14], [4.266, 1.364, 6.396], [8.49, 2.088, 6.765], [3.159, 6.142, 5.74], [2.283, 10.496, 5.424], [4.942, 9.812, 9.726], [3.356, 1.508, 16.676], [1.42, 1.239, 14.733], [3.223, 4.868, 9.352], [9.384, 10.019, 6.385], [2.674, 8.983, 5.938], [4.204, 9.258, 6.516], [2.622, 1.268, 6.408], [8.585, 3.684, 6.422], [8.774, 4.814, 7.602], [2.877, 6.382, 7.328], [2.895, 1.428, 9.384], [6.706, 0.15, 6.189], [2.934, 7.616, 5.056], [1.292, 8.655, 6.77], [3.65, 0.206, 10.096], [8.154, 0.487, 6.916], [1.854, 2.555, 5.83], [8.73, 9.71, 10.963], [4.018, 2.526, 8.921], [5.301, 8.422, 14.732], [5.499, 3.988, 10.444], [9.471, 7.399, 6.988], [5.2, 9.603, 13.618], [7.084, 4.106, 5.831], [7.447, 7.614, 11.624], [0.374, 1.833, 11.164], [6.821, -0.185, 16.224], [4.324, 6.487, 12.012], [10.009, 3.853, 5.575], [5.543, 4.683, 7.978], [4.272, 9.107, 12.363], [10.019, 7.176, 11.073], [8.51, 6.761, 10.704], [6.202, 4.7, 13.069], [10.36, 1.234, 14.149], [2.164, 1.002, 7.968], [7.658, 5.419, 16.629], [2.068, 5.464, 8.391], [1.098, 6.392, 9.255], [6.246, 9.977, 10.635], [4.618, 0.35, 14.392], [8.352, 6.4, 7.62], [6.032, 5.204, 6.504], [10.206, 9.215, 8.762], [9.577, 2.854, 23.446], [2.071, 9.715, 22.827], [2.129, 1.333, 21.297], [9.032, 5.061, 17.405], [7.875, 8.398, 21.55], [9.981, 1.27, 21.437], [3.514, 8.115, 23.276], [8.261, 6.644, 19.683], [4.981, 2.817, 20.344], [5.93, 4.013, 19.083], [10.155, 8.198, 25.09], [6.009, 3.3, 22.177], [2.102, 1.12, 24.752], [3.282, 1.078, 23.089], [8.852, 1.354, 19.587], [7.715, 2.995, 19.035], [4.884, 6.112, 17.102], [4.331, 2.897, 23.242], [8.888, 0.936, 23.241], [0.839, -0.418, 21.079], [3.145, 7.804, 21.316], [7.012, 4.271, 23.986], [6.194, 9.832, 21.989], [2.311, 2.855, 19.243], [9.968, 6.548, 23.205], [7.414, 7.261, 25.017], [6.139, 6.135, 24.065], [2.275, 9.018, 16.076], [10.082, 9.69, 22.95], [1.706, 3.07, 22.952], [2.182, 8.166, 24.906], [7.133, 1.643, 22.364], [2.41, 4.666, 21.192], [0.828, 6.441, 24.666], [1.925, 6.33, 22.967], [7.596, -0.104, 20.154], [6.494, 6.7, 20.976], [9.915, 4.488, 21.44], [2.094, 4.546, 24.975], [3.872, 8.493, 19.392], [2.404, 9.881, 19.77], [7.996, 5.243, 15.062], [9.069, 4.648, 19.526], [5.612, 6.009, 19.234], [8.921, 4.758, 23.207], [2.342, 7.011, 14.016], [8.83, 8.617, 19.792], [4.76, 5.781, 15.082], [1.579, 6.533, 20.839], [3.225, 4.691, 23.266], [0.714, 2.903, 24.646], [5.618, 8.496, 20.355], [8.584, 8.058, 23.612], [10.097, 0.938, 24.934], [1.059, 3.123, 20.934], [7.141, 4.526, 20.826], [4.611, 0.523, 21.322], [7.581, 9.851, 23.61], [2.208, 4.681, 18.306], [10.118, 4.729, 24.987], [10.197, 2.898, 19.411], [5.598, 7.906, 22.828], [5.126, 5.244, 22.234], [4.492, -0.064, 18.508], [4.143, 6.282, 24.327], [4.509, 10.039, 23.514], [9.577, -0.06, 14.868], [10.675, 8.089, 20.692], [3.614, 1.212, 19.74], [10.647, 6.918, 15.747], [8.814, 8.875, 17.511], [0.889, 9.788, 24.54], [4.448, 8.016, 17.497], [3.758, 3.221, 14.56], [4.136, 4.353, 17.976], [10.038, 4.575, 15.202], [1.524, 3.682, 16.501], [6.902, 4.056, 11.628], [6.827, 6.842, 16.54], [0.566, 5.351, 19.336], [8.929, 1.111, 17.45], [8.197, 5.166, 10.955], [2.521, 2.475, 15.521], [9.662, 2.577, 14.601], [10.116, -0.286, 19.431], [2.741, 6.635, 19.159], [6.443, 4.479, 17.137], [7.491, 2.511, 11.898], [10.495, 3.364, 11.482], [2.656, 6.095, 16.657], [1.5, 5.498, 11.685], [3.437, 5.221, 13.492], [9.781, 5.268, 13.205], [6.459, 6.66, 14.306], [4.508, 9.916, 16.38], [1.828, 7.371, 15.66], [8.534, -0.253, 16.45], [7.633, 6.3, 22.654]]}, "run_times": ["melt and quench of 2 cells with the learned potential PET-MAD, 64 runs (170 atoms): 2,502 to 6,261 s each on 4 vCPUs (AMD EPYC, Intel Xeon).", "r²SCAN relaxation, 128 runs (170 atoms): 121 to 1,230 s each on 16 vCPUs (AMD EPYC, Intel Xeon).", "HSE06 single point, 4 runs (170 atoms): 420 to 879 s each on 16 vCPUs (AMD EPYC)."]}